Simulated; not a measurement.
{"material": "amorphous SiO₂/largely crystalline HfO₂ with an oxide layer of 75% La and 25% Ga", "family": "dipole layers between amorphous silica and largely crystalline hafnia", "design": {"dopant": "La", "codopant": "Ga", "share": 25}, "added_cations_1e14_per_cm2": {"Ga": 1.81, "La": 5.44}, "method": "Learned potentials made this structure. NEP89 quenched the two films, and PET-MAD relaxed them, and then, with every mass set to 25 u, melted the middle of the stack at 5000 K, held it at 3200 K for 4.5 ps, cooled it to 1400 K in 9 ps and then to 100 K, and relaxed it. r²SCAN at 500 eV (PAW, Γ point, dipole correction) then relaxed it for up to 12 steps, towards 0.12 eV/Å. Atoms tagged 0 stayed where the potentials put them, and those tagged 2 moved as one body. The undoped stacks' and crystalline oxides' values were calculated beforehand in the DFT code, with the same PAW files. A threshold shift is the vacuum step of a blank, which is the same stack with a layer of HfO₂, less this stack's.", "check_against_measurements": "This method missed its check: for six elements, differences between mean shifts were 0.32 V off, where 0.25 was allowed and predicting no change gives 0.44. That supports a large change's direction, and not its size. The other quantities are unchecked. No measured shift was compared for Ga.", "limits": "There is no silicon channel, gate metal or fixed charge, and the layer was put at the interface by hand. The potentials have no explicit long-range electrostatics. PET-MAD's energies favour large dipoles more than r²SCAN's do, so it probably exaggerates differences between layers. The slab's free faces can set its gap. The melt's height is fixed by an assumed volume for each oxide, which the added thickness mostly repeats.", "note": "This is one small glass. Its step scatters from glass to glass by 0.6 to 1.2 V, depending on the layer, so only the mean of many is a prediction. A state's shares are as the DFT code divides it among the atoms, and another division would give other shares.", "zero_of_the_shifts": "The blank only adds HfO₂ to HfO₂, which should shift nothing, yet its vacuum step lies 0.26 ± 0.05 V from that of the stack with no layer, for an unknown cause. So the zero of these shifts is unsure by about that much, and those from the blank were mostly more negative than the measured ones.", "threshold_shift_of_all_cells_V": {"mean": -0.557, "standard_error": 0.062, "cells": 128, "mean_from_the_stack_with_no_layer": -0.292}, "r2SCAN": {"vacuum_step_hafnia_less_silica_eV": -0.925, "slab_gap_eV": 4.503, "highest_filled_state_shares": {"O": 0.94, "Si": 0.01, "Hf": 0.02, "La": 0.02, "Ga": 0.01}, "lowest_empty_state_shares": {"O": 0.47, "Si": 0.0, "Hf": 0.51, "La": 0.02, "Ga": 0.0}, "threshold_shift_V": -0.852, "largest_force_left_eV_per_angstrom": 0.045, "dopants": {"Ga": {"effective_coordination_number": 3.92, "oxygen_bond_angstrom": 1.826, "share_of_its_oxygens_on_Si": 0.62, "share_of_its_oxygens_on_Hf": 0.38}, "La": {"effective_coordination_number": 6.0, "oxygen_bond_angstrom": 2.465, "share_of_its_oxygens_on_Si": 0.52, "share_of_its_oxygens_on_Hf": 0.59}}, "Si_O_Si_bridges": 40, "oxygens_on_one_Si": 16, "O_O_bonds": 0}, "structure_from_the_learned_potentials": {"cell_angstrom": [10.5, 10.5, 30.0], "elements": "O O Si O Si Si Si O O O O Si O O O O O O O Si O Si O Si O Si Si O O Si O Si O O O O O Si O O Si O Si Si O O Si O O O O Si Si O O O Si O Si O O O O O O O O Si O Si Si O O O O O Hf O O Hf Hf Hf O O Hf O O O O O Hf O O Hf Hf Hf Hf O O O O O Hf O Hf O O O Hf O O O O O O O Hf Hf Hf Hf Hf O Hf Hf O O O O O O Hf O O Hf O O O Hf O O Hf O O O O O La O Ga O Ga O O O O O O La O La La O La La", "tags": "10101110010010010110101010010010010000111011101000000100111001110110001011212111111121122221121212111121122121122222111111212111111121111221111111111111111111111111", "positions_angstrom": [[3.301, 1.195, 10.228], [4.858, 1.587, 7.873], [4.859, 6.68, 9.768], [4.294, 5.002, 6.951], [0.72, 3.36, 11.379], [1.998, 0.718, 11.15], [3.552, 4.859, 17.772], [9.667, 4.363, 6.356], [8.791, 8.791, 8.499], [0.818, 1.799, 10.94], [9.619, 6.216, 8.019], [8.195, 3.984, 6.976], [6.855, 8.513, 12.999], [8.882, 0.385, 5.404], [7.023, 5.058, 6.62], [10.408, 4.14, 10.214], [2.601, 3.229, 6.14], [2.359, 0.699, 12.721], [8.684, 0.882, 12.674], [2.325, 1.642, 6.24], [4.21, 7.919, 13.32], [7.65, 1.052, 6.25], [1.38, 9.75, 10.788], [9.894, 7.629, 8.755], [6.532, 1.013, 11.088], [5.708, 5.776, 7.208], [1.197, 8.036, 6.48], [2.021, 7.426, 11.829], [0.794, 8.129, 8.077], [0.125, 5.529, 6.925], [5.464, 7.638, 10.928], [8.999, 10.402, 8.505], [2.305, 1.253, 7.844], [3.291, 5.504, 13.129], [0.942, 1.291, 5.498], [7.701, 0.554, 7.802], [5.988, 5.991, 8.796], [3.509, 1.893, 8.75], [6.136, 6.083, 13.026], [6.606, 6.018, 16.298], [3.602, 4.59, 11.786], [0.524, 9.231, 5.627], [5.629, 7.549, 12.566], [3.304, 0.787, 14.052], [0.023, 3.541, 12.841], [8.339, 3.732, 8.573], [2.813, 7.068, 13.199], [3.242, 3.494, 8.76], [4.696, 9.592, 7.316], [5.389, 7.23, 6.546], [7.774, 2.646, 6.197], [4.857, 0.524, 6.615], [4.173, 8.086, 7.224], [4.049, 5.531, 10.562], [3.883, 7.493, 8.718], [3.593, 0.827, 5.631], [8.774, 4.104, 10.093], [4.816, 0.664, 13.412], [0.764, 8.384, 11.411], [1.544, 5.079, 7.585], [6.196, 0.616, 5.717], [10.335, 8.482, 12.74], [4.7, 3.519, 12.264], [10.251, 7.604, 10.363], [0.556, 6.672, 5.859], [8.985, 0.4, 10.04], [2.218, 3.906, 11.42], [10.387, 0.167, 5.984], [2.803, 8.039, 6.363], [2.924, 4.26, 7.355], [8.138, 1.192, 11.17], [10.269, 0.291, 7.595], [7.902, 4.593, 18.035], [8.573, 1.029, 21.763], [6.16, 4.554, 22.772], [2.557, 4.577, 20.319], [1.885, 6.3, 23.749], [7.512, 6.234, 20.126], [3.087, 10.152, 15.155], [1.812, 6.535, 19.989], [6.743, 9.581, 17.899], [2.041, 9.818, 19.822], [8.378, 2.831, 11.091], [8.606, 8.019, 21.738], [9.57, 1.051, 23.527], [5.015, 4.841, 18.519], [0.666, 8.335, 20.141], [6.158, 1.053, 22.779], [8.356, 2.801, 23.873], [3.215, 8.052, 23.71], [7.048, 6.306, 22.154], [5.428, 9.793, 16.328], [7.704, 9.715, 20.035], [1.886, 9.797, 23.752], [4.162, 8.072, 21.892], [7.049, 2.802, 22.154], [1.872, 2.673, 19.856], [8.354, 6.296, 23.869], [7.62, 2.823, 20.139], [9.831, 9.987, 18.665], [2.696, 9.66, 17.946], [2.607, 6.416, 21.917], [9.572, 4.552, 23.514], [0.754, 0.9, 20.351], [6.449, 6.304, 18.308], [3.211, 1.049, 23.7], [0.134, 2.793, 22.81], [3.165, 2.202, 14.858], [7.049, 9.803, 22.157], [8.58, 4.567, 21.773], [5.062, 6.283, 21.331], [8.354, 9.797, 23.88], [0.133, 6.299, 22.813], [0.132, 9.797, 22.822], [6.158, 8.053, 22.781], [0.846, 4.546, 24.587], [4.079, 4.557, 21.846], [4.157, 1.053, 21.858], [8.681, 5.702, 16.101], [8.99, 4.616, 19.762], [6.872, 2.618, 18.132], [2.656, 6.186, 18.177], [9.571, 8.052, 23.522], [9.169, 8.176, 19.698], [3.213, 4.553, 23.699], [2.781, 3.408, 18.024], [3.262, 1.127, 19.826], [2.68, 9.863, 21.875], [9.645, 1.925, 15.247], [8.134, 7.681, 18.012], [9.972, 0.429, 16.763], [5.137, 9.812, 21.317], [0.845, 1.052, 24.596], [8.843, 2.729, 13.674], [5.45, 7.997, 18.209], [8.621, 1.723, 17.97], [2.597, 2.661, 21.86], [1.884, 2.798, 23.747], [0.844, 8.046, 24.594], [3.185, 8.073, 20.086], [9.326, 1.167, 19.838], [1.073, 1.564, 17.314], [10.347, 3.124, 19.718], [5.074, 2.839, 21.312], [10.356, 4.906, 16.647], [8.281, 4.6, 14.464], [6.882, 10.371, 14.455], [3.645, 4.994, 16.156], [0.263, 8.231, 14.553], [9.334, 7.118, 14.88], [5.612, 1.95, 12.339], [1.938, 7.371, 14.52], [5.944, 0.87, 18.494], [0.317, 9.541, 15.722], [5.815, 2.751, 16.49], [6.805, 2.437, 13.718], [8.025, 10.102, 16.418], [3.57, 8.209, 16.478], [10.267, 6.125, 19.632], [1.262, 3.393, 15.884], [3.802, 1.127, 17.16], [8.177, 5.408, 10.767], [8.464, 6.581, 12.652], [5.513, 4.37, 14.786]]}, "structure_after_r2SCAN": {"cell_angstrom": [10.5, 10.5, 30.0], "elements": "O O Si O Si Si Si O O O O Si O O O O O O O Si O Si O Si O Si Si O O Si O Si O O O O O Si O O Si O Si Si O O Si O O O O Si Si O O O Si O Si O O O O O O O O Si O Si Si O O O O O Hf O O Hf Hf Hf O O Hf O O O O O Hf O O Hf Hf Hf Hf O O O O O Hf O Hf O O O Hf O O O O O O O Hf Hf Hf Hf Hf O Hf Hf O O O O O O Hf O O Hf O O O Hf O O Hf O O O O O La O Ga O Ga O O O O O O La O La La O La La", "tags": "10101110010010010110101010010010010000111011101000000100111001110110001011212111111121122221121212111121122121122222111111212111111121111221111111111111111111111111", "positions_angstrom": [[3.354, 1.209, 10.221], [4.858, 1.587, 7.873], [4.886, 6.727, 9.744], [4.294, 5.002, 6.951], [0.812, 3.417, 11.258], [2.021, 0.749, 11.091], [3.719, 5.102, 17.536], [9.667, 4.363, 6.356], [8.791, 8.791, 8.499], [0.852, 1.84, 10.863], [9.619, 6.216, 8.019], [8.195, 3.984, 6.976], [6.934, 8.648, 12.849], [8.882, 0.385, 5.404], [7.023, 5.058, 6.62], [10.514, 4.176, 10.067], [2.601, 3.229, 6.14], [2.346, 0.711, 12.663], [8.794, 0.958, 12.626], [2.325, 1.642, 6.24], [4.299, 7.975, 13.228], [7.65, 1.052, 6.25], [1.448, 9.791, 10.64], [9.894, 7.629, 8.755], [6.65, 1.121, 10.978], [5.708, 5.776, 7.208], [1.197, 8.036, 6.48], [2.108, 7.481, 11.728], [0.794, 8.129, 8.077], [0.125, 5.529, 6.925], [5.5, 7.75, 10.829], [8.999, 10.402, 8.505], [2.305, 1.253, 7.844], [3.331, 5.551, 13.049], [0.942, 1.291, 5.498], [7.701, 0.554, 7.802], [5.988, 5.991, 8.796], [3.509, 1.893, 8.75], [6.255, 6.205, 12.866], [6.745, 6.234, 16.092], [3.665, 4.635, 11.718], [0.524, 9.231, 5.627], [5.719, 7.664, 12.451], [3.406, 0.907, 13.892], [0.136, 3.712, 12.705], [8.339, 3.732, 8.573], [2.9, 7.129, 13.102], [3.242, 3.494, 8.76], [4.696, 9.592, 7.316], [5.389, 7.23, 6.546], [7.774, 2.646, 6.197], [4.857, 0.524, 6.615], [4.173, 8.086, 7.224], [4.051, 5.605, 10.515], [3.883, 7.493, 8.718], [3.593, 0.827, 5.631], [8.875, 4.159, 10.04], [4.882, 0.756, 13.19], [0.858, 8.446, 11.313], [1.544, 5.079, 7.585], [6.196, 0.616, 5.717], [10.454, 8.636, 12.633], [4.837, 3.637, 12.139], [10.293, 7.617, 10.349], [0.556, 6.672, 5.859], [9.068, 0.418, 10.02], [2.335, 3.871, 11.331], [10.387, 0.167, 5.984], [2.803, 8.039, 6.363], [2.924, 4.26, 7.355], [8.248, 1.257, 11.128], [10.269, 0.291, 7.595], [8.064, 4.811, 17.802], [8.81, 1.276, 21.485], [6.402, 4.812, 22.495], [2.778, 4.829, 20.048], [2.127, 6.559, 23.472], [7.759, 6.475, 19.868], [3.254, 10.303, 15.028], [2.027, 6.784, 19.75], [6.949, 9.792, 17.697], [2.239, 10.06, 19.588], [8.532, 2.896, 11.069], [8.85, 8.265, 21.465], [9.812, 1.31, 23.249], [5.166, 5.099, 18.303], [0.878, 8.576, 19.91], [6.401, 1.312, 22.502], [8.598, 3.06, 23.596], [3.457, 8.31, 23.433], [7.29, 6.564, 21.876], [5.613, 9.989, 16.148], [7.912, 9.927, 19.772], [2.128, 10.056, 23.475], [4.405, 8.332, 21.616], [7.291, 3.061, 21.877], [2.085, 2.926, 19.594], [8.596, 6.554, 23.592], [7.856, 3.071, 19.883], [10.056, 10.226, 18.436], [2.877, 9.874, 17.727], [2.867, 6.654, 21.654], [9.814, 4.81, 23.236], [0.976, 1.159, 20.119], [6.623, 6.522, 18.1], [3.453, 1.308, 23.422], [0.376, 3.052, 22.533], [3.307, 2.359, 14.634], [7.291, 10.062, 21.88], [8.834, 4.813, 21.494], [5.312, 6.542, 21.04], [8.596, 10.056, 23.602], [0.375, 6.558, 22.536], [0.375, 10.056, 22.545], [6.4, 8.312, 22.503], [1.088, 4.805, 24.309], [4.318, 4.818, 21.567], [4.396, 1.315, 21.58], [8.819, 5.878, 15.934], [9.223, 4.864, 19.483], [7.068, 2.82, 17.926], [2.83, 6.439, 17.925], [9.813, 8.31, 23.245], [9.397, 8.397, 19.429], [3.455, 4.812, 23.421], [2.952, 3.653, 17.764], [3.473, 1.377, 19.549], [2.929, 10.121, 21.609], [9.843, 2.138, 15.056], [8.343, 7.881, 17.752], [10.175, 0.653, 16.533], [5.378, 10.072, 21.041], [1.087, 1.31, 24.318], [8.953, 2.898, 13.521], [5.658, 8.218, 18.033], [8.82, 1.957, 17.714], [2.845, 2.924, 21.589], [2.126, 3.057, 23.47], [1.086, 8.304, 24.317], [3.395, 8.316, 19.831], [9.57, 1.424, 19.576], [1.258, 1.798, 17.11], [10.568, 3.372, 19.453], [5.319, 3.098, 21.023], [10.495, 5.092, 16.477], [8.413, 4.764, 14.291], [7.006, 10.512, 14.292], [3.818, 5.249, 15.924], [0.4, 8.392, 14.429], [9.459, 7.299, 14.719], [5.716, 2.063, 12.21], [2.03, 7.46, 14.413], [6.158, 1.082, 18.296], [0.509, 9.74, 15.53], [5.952, 2.963, 16.329], [6.915, 2.554, 13.583], [8.219, 10.319, 16.211], [3.756, 8.376, 16.301], [10.49, 6.373, 19.362], [1.428, 3.612, 15.649], [4.0, 1.33, 16.962], [8.304, 5.475, 10.696], [8.581, 6.755, 12.523], [5.661, 4.534, 14.605]]}, "run_times": ["melt and quench of 2 cells with the learned potential PET-MAD, 64 runs (164 atoms): 2,234 to 7,259 s each on 4 vCPUs (AMD EPYC, Intel Xeon).", "r²SCAN relaxation, 128 runs (164 atoms): 120 to 1,363 s each on 16 vCPUs (AMD EPYC, Intel Xeon).", "HSE06 single point, 4 runs (164 atoms): 431 to 812 s each on 16 vCPUs (AMD EPYC, Intel Xeon)."]}